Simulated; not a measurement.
{"material": "amorphous Ta₉₂Nb₈ oxide", "nominal_atomic_percent": {"Nb": 2.29, "O": 71.43, "Ta": 26.29}, "how_its_cells_were_made": "The learned potential PET-MAD-S 1.6 cooled 6 melts of about 98 atoms (starting temperature 4200 to 4500 K) at 93 to 98 K/ps, with its pressure corrected to DFT's, to 45% of their starting temperature, and then to 300 K in a few ps. VASP, in r²SCAN+rVV10 without spin, then relaxed each glass's atoms and volume at 0 K. Springs kept the hot anions from pairing. So fast a quench leaves more disorder than a real glass has, and the composition may really crystallise or unmix.", "cell": "Number 6 of 6. One cell's values scatter about the glass's.", "atoms_in_the_cell": {"Nb": 2, "O": 70, "Ta": 26}, "structure": {"method": "A learned potential's quench, last relaxed in r²SCAN+rVV10 by our DFT code.", "cubic_cell_side_angstrom": 11.427, "positions_angstrom": {"Nb": [[10.23, 4.16, 4.96], [3.33, 5.56, 1.22]], "O": [[1.59, 2.48, 3.67], [4.65, 1.72, 1.68], [3.71, 0.96, 8.01], [8.63, 1.57, 10.72], [0.41, 10.03, 1.29], [8.79, 0.55, 6.94], [4.52, 4.31, 2.15], [11.07, 8.98, 10.32], [10.5, 2.95, 2.97], [1.6, 7.26, 9.09], [1.41, 1.57, 8.64], [2.0, 1.06, 1.7], [5.48, 9.01, 0.5], [6.2, 2.42, 10.25], [2.7, 8.67, 0.07], [9.14, 10.43, 11.33], [3.77, 5.52, 10.9], [0.03, 7.87, 6.82], [10.75, 0.95, 0.84], [4.38, 8.09, 4.12], [8.97, 2.82, 5.24], [6.51, 9.23, 9.02], [6.47, 9.41, 3.07], [10.5, 4.9, 1.14], [0.61, 9.86, 8.11], [6.6, 0.3, 0.73], [2.15, 10.84, 6.53], [3.45, 9.97, 9.01], [10.92, 10.56, 5.96], [5.6, 0.09, 9.63], [1.63, 6.29, 1.71], [4.45, 7.69, 9.65], [4.72, 3.22, 8.24], [9.62, 5.18, 6.41], [5.51, 7.96, 6.68], [10.17, 6.54, 9.12], [6.34, 3.0, 5.09], [10.72, 7.74, 2.28], [7.43, 4.96, 9.19], [9.24, 9.19, 8.01], [2.24, 3.81, 1.31], [0.55, 5.08, 4.01], [9.01, 10.67, 2.45], [7.5, 9.6, 5.85], [2.26, 4.56, 9.16], [2.63, 3.29, 6.71], [9.44, 9.01, 4.22], [0.28, 3.41, 5.79], [5.48, 5.72, 4.83], [5.99, 0.75, 6.66], [3.99, 11.01, 11.35], [7.62, 0.5, 4.48], [4.42, 6.96, 1.84], [3.43, 9.99, 2.35], [11.25, 0.07, 3.5], [2.64, 8.2, 6.16], [9.56, 5.28, 3.43], [9.57, 3.7, 8.87], [2.84, 5.62, 5.08], [7.91, 6.88, 7.44], [3.79, 3.25, 4.16], [1.47, 11.07, 10.49], [10.53, 0.2, 9.24], [7.35, 2.45, 7.92], [8.26, 4.05, 0.18], [8.39, 2.09, 1.98], [3.9, 6.06, 7.48], [3.59, 2.17, 10.42], [7.21, 4.39, 2.81], [0.81, 9.13, 4.14]], "Ta": [[3.23, 6.31, 9.15], [11.3, 5.96, 2.42], [5.59, 1.55, 8.32], [2.32, 10.26, 0.72], [4.95, 9.46, 10.14], [10.92, 10.82, 10.88], [0.21, 1.48, 2.47], [2.84, 2.87, 8.64], [7.12, 8.53, 7.38], [8.98, 5.42, 8.2], [11.34, 7.99, 8.74], [8.01, 3.2, 9.89], [4.81, 8.75, 2.35], [2.2, 11.23, 8.4], [5.0, 1.23, 11.29], [7.88, 10.13, 4.05], [1.08, 9.32, 6.04], [10.04, 10.8, 7.57], [2.06, 3.9, 5.09], [4.07, 7.05, 5.68], [8.88, 3.91, 1.97], [8.4, 0.51, 0.87], [3.12, 2.61, 2.37], [10.79, 9.54, 3.0], [7.53, 1.72, 5.98], [5.64, 4.21, 3.87]]}}, "density": {"method": "The volume that VASP's r²SCAN+rVV10 gave after the learned potential's quench.", "known_error": "It was 4% from the measured density (root mean square) in 45 oxide glasses and dense films.", "g_per_cm3": 6.69}, "thermal_conductivity": {"method": "Calculated by the harmonic theory of Allen and Feldman, in r²SCAN+rVV10 without spin, by our plane-wave PAW DFT code. That relaxed the cell's atoms again at its volume, to 0.003 eV/Å, and found its force constants by perturbation theory, at 500 eV and Γ. They were interpolated to 4×4×4 wavevectors, with the long-ranged forces of the Born charges. A mode's diffusivity sums its couplings to the others by the heat flux, and we gave that sum's delta function a Gaussian's standard deviation of 1.1 meV, which is four spacings of the lower half of the modes. The modes have Bose–Einstein statistics, and the structure is frozen at every temperature. Anharmonicity, the long free paths of sound waves, any electrons' heat and a film's interfaces are left out.", "known_error": "It usually reads low, and it failed its check on films. For about 55 bulk oxide glasses at room temperature, it gave a median 0.8 of the measured value, and 0.65 to 1.1 for eight in ten. About a quarter of those were measured as diffusivities, which we multiplied by our own heat capacities. For 19 oxide and nitride films the median was 0.8 too, but that range was 0.5 to 1.6, and it predicted the changes between one laboratory's films no better than assuming none. In–Zn and In–Ga–Zn oxides read 0.45 to 0.75, and no oxide of Hf or Zr could be checked. Other temperatures are nearly unchecked, and the cold values can be much lower still, as Si₃N₄'s was at 100 K.", "at_300_k_w_per_m_k": 0.626, "along_x_y_and_z_at_300_k_w_per_m_k": [0.651, 0.588, 0.637], "by_temperature_w_per_m_k": {"100 K": 0.348, "150 K": 0.457, "200 K": 0.531, "250 K": 0.585, "300 K": 0.626, "400 K": 0.679, "500 K": 0.71, "600 K": 0.73}}, "dielectric_response": {"method": "Perturbation theory in r²SCAN+rVV10 by our DFT code, on a shifted 2×2×2 mesh, with the ions' part from the harmonic modes at Γ. One soft mode can dominate that part in a cell.", "known_error": "These weren't themselves checked against measurements. In 356 oxide cells both constants were a median 2% above those of a method in VASP, whose static constant erred by about 25% against measured oxides. That one was 1.6 to 1.8 times too high for five of nine films with much La or Zr, and only 0.4 to 0.6 of the four highest measured constants, those of Nb₂O₅, SrTa₂O₆, LaLuO₃ and a bismuth borate.", "electronic_dielectric_constant": 4.01, "static_dielectric_constant": 22.9, "mean_born_charges_e": {"Nb": 5.82, "O": -2.48, "Ta": 6.23}}, "run_times": ["r²SCAN+rVV10 relaxation, perturbation theory with a field and Allen–Feldman sums in our DFT code (98 atoms): 557 s on 16 vCPUs (AMD EPYC)."]}